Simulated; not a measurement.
{"material": "amorphous SiO₂/largely crystalline HfO₂ with an oxide layer of 50% Mo and 50% P", "family": "dipole layers between amorphous silica and largely crystalline hafnia", "design": {"dopant": "Mo", "codopant": "P", "share": 50}, "added_cations_1e14_per_cm2": {"Mo": 3.63, "P": 3.63}, "method": "Learned potentials made this structure. NEP89 quenched the two films, and PET-MAD relaxed them, and then, with every mass set to 25 u, melted the middle of the stack at 5000 K, held it at 3200 K for 4.5 ps, cooled it to 1400 K in 9 ps and then to 100 K, and relaxed it. r²SCAN at 500 eV (PAW, Γ point, dipole correction) then relaxed it for up to 12 steps, towards 0.12 eV/Å. Atoms tagged 0 stayed where the potentials put them, and those tagged 2 moved as one body. The undoped stacks' and crystalline oxides' values were calculated beforehand in the DFT code, with the same PAW files. A threshold shift is the vacuum step of a blank, which is the same stack with a layer of HfO₂, less this stack's. In trials with P alone, no chain of bonds joined the silica to the hafnia in 3 of 16 cells. The shift of such a cell is that of two separate faces with the oxide between them, and not of a bonded gate stack.", "check_against_measurements": "This method missed its check: for six elements, differences between mean shifts were 0.32 V off, where 0.25 was allowed and predicting no change gives 0.44. That supports a large change's direction, and not its size. The other quantities are unchecked. No measured shift was compared for Mo. No measured shift was compared for P.", "limits": "There is no silicon channel, gate metal or fixed charge, and the layer was put at the interface by hand. The potentials have no explicit long-range electrostatics. PET-MAD's energies favour large dipoles more than r²SCAN's do, so it probably exaggerates differences between layers. The slab's free faces can set its gap. The melt's height is fixed by an assumed volume for each oxide, which the added thickness mostly repeats.", "note": "This is one small glass. Its step scatters from glass to glass by 0.6 to 1.2 V, depending on the layer, so only the mean of many is a prediction. A state's shares are as the DFT code divides it among the atoms, and another division would give other shares.", "zero_of_the_shifts": "The blank only adds HfO₂ to HfO₂, which should shift nothing, yet its vacuum step lies 0.26 ± 0.05 V from that of the stack with no layer, for an unknown cause. So the zero of these shifts is unsure by about that much, and those from the blank were mostly more negative than the measured ones.", "threshold_shift_of_all_cells_V": {"mean": -0.335, "standard_error": 0.084, "cells": 124, "mean_from_the_stack_with_no_layer": -0.061}, "r2SCAN": {"vacuum_step_hafnia_less_silica_eV": -0.638, "slab_gap_eV": 1.945, "highest_filled_state_shares": {"O": 0.95, "Si": 0.0, "Hf": 0.04, "P": 0.0, "Mo": 0.0}, "lowest_empty_state_shares": {"O": 0.38, "Si": 0.0, "Hf": 0.02, "P": 0.01, "Mo": 0.59}, "threshold_shift_V": -0.464, "largest_force_left_eV_per_angstrom": 0.063, "dopants": {"Mo": {"effective_coordination_number": 4.41, "oxygen_bond_angstrom": 1.833, "share_of_its_oxygens_on_Si": 0.21, "share_of_its_oxygens_on_Hf": 0.47}, "P": {"effective_coordination_number": 3.88, "oxygen_bond_angstrom": 1.537, "share_of_its_oxygens_on_Si": 0.13, "share_of_its_oxygens_on_Hf": 0.53}}, "Si_O_Si_bridges": 45, "oxygens_on_one_Si": 6, "O_O_bonds": 0}, "structure_from_the_learned_potentials": {"cell_angstrom": [10.5, 10.5, 31.0], "elements": "O Si O Si O O Si Si O Si O Si O O O O Si O O O O Si Si O O O Si O O O O O Si O O O O Si O O O O Si O O Si Si Si O O O Si O O Si O O O O O O Si Si O O O O O Si Si Si Si O O O O O Hf O Hf O Hf O O O O Hf O O O Hf O O O Hf Hf O O O O O Hf O O O Hf O O O O O Hf Hf Hf Hf Hf Hf O O Hf O O O O Hf Hf O Hf O O Hf O Hf O O O O Hf Hf Hf O O O O P P O O O O O O O O O Mo O O Mo Mo O O Mo O O O O P O P O O O O", "tags": "110001111000001110101000011001101010100010010100000011001001111111111100121211121111221212211211111221221222122112122122212212122222111122121211111111111111111111111111111111", "positions_angstrom": [[2.968, 0.003, 12.913], [6.933, 2.146, 11.403], [5.775, 4.204, 5.747], [0.482, 7.724, 6.39], [7.397, 4.171, 7.757], [2.822, 3.812, 10.182], [5.302, 0.16, 10.348], [5.834, 9.736, 16.368], [6.904, 3.425, 12.38], [7.151, 4.893, 6.31], [1.87, 5.605, 8.626], [2.647, 4.184, 8.636], [4.549, 8.046, 6.648], [10.038, 4.964, 7.622], [7.015, 2.602, 9.849], [7.049, 5.301, 10.592], [6.264, 6.595, 10.042], [0.224, 9.252, 5.846], [7.419, 7.765, 10.052], [6.677, 8.81, 7.761], [5.551, 1.281, 11.496], [1.114, 0.074, 6.298], [10.056, 5.0, 5.99], [2.691, 8.866, 8.551], [0.391, 0.531, 7.667], [1.178, 4.782, 12.103], [2.579, 3.997, 11.771], [0.072, 7.45, 7.966], [1.223, 1.496, 5.517], [10.204, 5.773, 10.145], [0.41, 1.08, 12.345], [8.544, 4.627, 5.486], [3.163, 9.967, 9.653], [0.797, 4.043, 5.51], [2.59, 2.443, 12.247], [3.434, 2.932, 5.802], [6.785, 10.272, 9.884], [5.918, 7.465, 7.279], [4.088, 4.281, 7.9], [10.306, 6.548, 5.508], [4.03, 7.34, 13.378], [8.363, 1.619, 7.852], [0.286, 5.98, 8.646], [9.864, 3.261, 11.124], [2.669, 10.062, 6.352], [7.334, 4.965, 12.163], [9.507, 0.617, 8.474], [7.537, 9.067, 9.107], [5.611, 6.534, 8.572], [2.092, 7.518, 6.338], [8.942, 9.605, 8.579], [4.738, 3.371, 6.704], [8.245, 1.319, 11.894], [9.935, 1.044, 9.939], [7.131, 2.637, 8.241], [1.788, 3.089, 7.764], [8.922, 5.271, 12.42], [5.706, 2.26, 7.474], [6.842, 6.506, 6.342], [6.257, 5.808, 13.073], [4.262, 0.589, 9.128], [9.738, 1.666, 11.385], [4.757, 6.153, 12.502], [4.989, 6.777, 11.028], [3.782, 4.861, 12.439], [4.288, 9.402, 10.754], [7.138, 5.66, 19.796], [2.033, 0.239, 10.52], [1.988, 0.96, 11.998], [10.176, 4.806, 11.463], [1.808, 2.898, 6.126], [3.081, 8.616, 6.986], [0.933, 2.309, 17.231], [2.014, 8.992, 25.51], [6.945, 3.169, 20.591], [5.514, 8.99, 25.506], [0.071, 8.162, 19.366], [0.273, 6.812, 21.226], [8.956, 5.425, 21.902], [3.765, 2.592, 25.072], [2.199, 7.688, 20.854], [3.625, 1.205, 21.375], [5.684, 8.054, 21.798], [1.715, 5.386, 21.832], [3.767, 4.062, 23.681], [7.266, 4.06, 23.69], [4.101, 6.972, 21.444], [2.023, 6.549, 25.454], [9.083, 7.984, 21.482], [0.264, 4.064, 23.693], [7.264, 2.588, 25.076], [2.634, 3.866, 18.45], [9.076, 2.553, 21.68], [9.014, 6.548, 25.461], [9.008, 9.292, 19.888], [0.435, 1.638, 21.41], [1.615, 6.168, 18.095], [10.254, 4.93, 16.952], [0.344, 3.388, 20.216], [2.018, 3.74, 25.502], [7.268, 1.335, 23.49], [2.724, 7.703, 18.844], [3.773, 6.59, 23.496], [0.257, 1.338, 23.495], [2.072, 1.603, 19.708], [5.517, 5.179, 23.978], [0.262, 9.31, 23.696], [7.267, 6.588, 23.499], [9.967, 5.781, 19.644], [3.763, 9.31, 23.689], [9.012, 3.739, 25.51], [10.146, 6.781, 17.786], [2.309, 3.977, 20.51], [3.766, 7.841, 25.083], [5.433, 4.33, 19.822], [0.264, 7.843, 25.09], [9.014, 5.18, 23.986], [1.94, 0.107, 21.849], [5.516, 1.296, 25.442], [7.264, 7.84, 25.086], [3.763, 1.335, 23.49], [9.016, 0.059, 21.594], [7.266, 9.307, 23.692], [5.516, 6.546, 25.456], [8.915, 4.107, 20.341], [0.263, 2.592, 25.08], [5.55, 0.522, 21.88], [5.515, 10.424, 23.973], [0.266, 6.591, 23.504], [9.012, 8.991, 25.514], [2.013, 10.427, 23.979], [5.512, 3.738, 25.503], [7.268, 6.927, 21.462], [4.617, 7.688, 19.366], [2.908, 8.248, 16.882], [7.994, 6.625, 17.439], [2.013, 1.3, 25.447], [9.013, 10.427, 23.98], [7.348, 1.396, 21.408], [2.017, 5.18, 23.98], [5.726, 0.543, 17.314], [9.01, 1.297, 25.453], [10.172, 0.707, 19.02], [5.58, 5.443, 21.808], [4.793, 1.396, 18.236], [8.858, 1.416, 18.45], [8.673, 1.034, 16.955], [4.584, 9.733, 15.328], [5.356, 2.79, 18.307], [7.811, 0.675, 19.348], [2.272, 4.39, 15.723], [2.169, 9.746, 18.846], [7.281, 9.904, 15.671], [3.439, 1.357, 17.432], [4.177, 3.062, 20.79], [1.74, 0.811, 18.082], [7.333, 8.169, 19.615], [0.508, 7.868, 16.287], [4.032, 9.188, 13.643], [6.483, 6.999, 18.268], [4.603, 0.66, 19.531], [5.562, 9.441, 13.003], [1.432, 4.196, 17.163], [3.709, 5.486, 20.076], [8.77, 2.896, 18.552], [5.855, 8.311, 17.104], [2.17, 8.727, 14.569], [8.748, 10.022, 16.279], [8.875, 9.148, 17.541], [1.74, 8.733, 16.01], [9.686, 9.996, 15.175], [5.502, 5.578, 17.976], [2.049, 2.635, 22.015], [1.446, 10.214, 16.488]]}, "structure_after_r2SCAN": {"cell_angstrom": [10.5, 10.5, 31.0], "elements": "O Si O Si O O Si Si O Si O Si O O O O Si O O O O Si Si O O O Si O O O O O Si O O O O Si O O O O Si O O Si Si Si O O O Si O O Si O O O O O O Si Si O O O O O Si Si Si Si O O O O O Hf O Hf O Hf O O O O Hf O O O Hf O O O Hf Hf O O O O O Hf O O O Hf O O O O O Hf Hf Hf Hf Hf Hf O O Hf O O O O Hf Hf O Hf O O Hf O Hf O O O O Hf Hf Hf O O O O P P O O O O O O O O O Mo O O Mo Mo O O Mo O O O O P O P O O O O", "tags": "110001111000001110101000011001101010100010010100000011001001111111111100121211121111221212211211111221221222122112122122212212122222111122121211111111111111111111111111111111", "positions_angstrom": [[2.717, -0.13, 13.109], [6.916, 2.153, 11.402], [5.775, 4.204, 5.747], [0.482, 7.724, 6.39], [7.397, 4.171, 7.757], [2.807, 3.775, 10.176], [5.296, 0.161, 10.349], [5.604, 9.3, 16.697], [6.886, 3.436, 12.369], [7.151, 4.893, 6.31], [1.87, 5.605, 8.626], [2.647, 4.184, 8.636], [4.549, 8.046, 6.648], [10.038, 4.964, 7.622], [7.002, 2.611, 9.845], [7.029, 5.316, 10.597], [6.234, 6.606, 10.057], [0.224, 9.252, 5.846], [7.389, 7.775, 10.06], [6.677, 8.81, 7.761], [5.548, 1.274, 11.501], [1.114, 0.074, 6.298], [10.056, 5.0, 5.99], [2.691, 8.866, 8.551], [0.391, 0.531, 7.667], [1.169, 4.73, 12.092], [2.568, 3.932, 11.77], [0.072, 7.45, 7.966], [1.223, 1.496, 5.517], [10.204, 5.765, 10.144], [0.354, 1.071, 12.362], [8.544, 4.627, 5.486], [3.167, 9.944, 9.687], [0.797, 4.043, 5.51], [2.577, 2.376, 12.26], [3.434, 2.932, 5.802], [6.776, 10.284, 9.86], [5.918, 7.465, 7.279], [4.088, 4.281, 7.9], [10.306, 6.548, 5.508], [3.917, 7.263, 13.402], [8.363, 1.619, 7.852], [0.286, 5.98, 8.646], [9.829, 3.26, 11.106], [2.669, 10.062, 6.352], [7.315, 4.978, 12.167], [9.507, 0.617, 8.474], [7.537, 9.067, 9.107], [5.611, 6.534, 8.572], [2.092, 7.518, 6.338], [8.942, 9.605, 8.579], [4.738, 3.371, 6.704], [8.224, 1.317, 11.878], [9.944, 1.046, 9.934], [7.131, 2.637, 8.241], [1.788, 3.089, 7.764], [8.908, 5.271, 12.417], [5.706, 2.26, 7.474], [6.842, 6.506, 6.342], [6.221, 5.814, 13.063], [4.221, 0.609, 9.161], [9.716, 1.668, 11.378], [4.708, 6.131, 12.506], [4.948, 6.766, 11.035], [3.776, 4.804, 12.426], [4.327, 9.374, 10.739], [6.886, 5.264, 20.152], [2.037, 0.151, 10.608], [1.94, 0.888, 12.078], [10.163, 4.796, 11.462], [1.808, 2.898, 6.126], [3.081, 8.616, 6.986], [0.713, 1.982, 17.562], [1.776, 8.564, 25.862], [6.725, 2.76, 20.931], [5.276, 8.562, 25.858], [-0.173, 7.775, 19.725], [0.027, 6.395, 21.562], [8.741, 5.007, 22.237], [3.526, 2.165, 25.424], [1.967, 7.265, 21.169], [3.396, 0.785, 21.723], [5.422, 7.623, 22.148], [1.492, 4.982, 22.182], [3.529, 3.634, 24.034], [7.028, 3.633, 24.043], [3.846, 6.526, 21.798], [1.784, 6.122, 25.807], [8.842, 7.566, 21.839], [0.025, 3.637, 24.046], [7.025, 2.16, 25.429], [2.385, 3.521, 18.798], [8.837, 2.142, 22.034], [8.775, 6.12, 25.814], [8.753, 8.873, 20.258], [0.196, 1.229, 21.78], [1.393, 5.843, 18.426], [10.037, 4.615, 17.259], [0.111, 2.982, 20.586], [1.779, 3.313, 25.854], [7.03, 0.908, 23.843], [2.498, 7.369, 19.17], [3.534, 6.163, 23.848], [0.018, 0.911, 23.848], [1.864, 1.242, 20.015], [5.278, 4.752, 24.331], [0.023, 8.883, 24.049], [7.029, 6.161, 23.852], [9.734, 5.386, 19.953], [3.524, 8.883, 24.042], [8.774, 3.312, 25.862], [9.912, 6.457, 18.097], [2.079, 3.568, 20.864], [3.527, 7.414, 25.435], [5.2, 3.897, 20.149], [0.026, 7.416, 25.442], [8.776, 4.753, 24.338], [1.696, -0.303, 22.178], [5.277, 0.869, 25.794], [7.026, 7.413, 25.438], [3.525, 0.908, 23.843], [8.771, -0.354, 21.949], [7.028, 8.88, 24.044], [5.277, 6.119, 25.808], [8.686, 3.698, 20.684], [0.024, 2.165, 25.432], [5.319, 0.115, 22.234], [5.277, 9.996, 24.325], [0.028, 6.164, 23.857], [8.774, 8.564, 25.866], [1.774, 10.0, 24.331], [5.273, 3.311, 25.855], [7.013, 6.514, 21.822], [4.389, 7.251, 19.691], [2.726, 7.942, 17.196], [7.758, 6.244, 17.806], [1.774, 0.873, 25.799], [8.774, 10.0, 24.332], [7.114, 0.996, 21.765], [1.779, 4.753, 24.332], [5.496, 0.076, 17.682], [8.772, 0.87, 25.805], [9.938, 0.307, 19.34], [5.348, 5.02, 22.159], [4.552, 0.947, 18.574], [8.612, 0.993, 18.79], [8.425, 0.603, 17.296], [4.409, 9.4, 15.6], [5.132, 2.333, 18.662], [7.571, 0.253, 19.69], [2.07, 4.048, 16.07], [1.891, 9.378, 19.179], [7.062, 9.452, 16.023], [3.211, 0.936, 17.766], [3.943, 2.632, 21.126], [1.475, 0.456, 18.414], [7.086, 7.768, 19.963], [0.362, 7.507, 16.564], [3.802, 9.062, 13.883], [6.23, 6.584, 18.622], [4.354, 0.221, 19.878], [5.276, 9.506, 13.226], [1.209, 3.871, 17.498], [3.497, 5.047, 20.428], [8.537, 2.474, 18.891], [5.588, 7.867, 17.412], [2.029, 8.503, 14.876], [8.529, 9.606, 16.6], [8.711, 8.713, 17.846], [1.56, 8.425, 16.32], [9.451, 9.611, 15.481], [5.302, 5.128, 18.311], [1.823, 2.212, 22.36], [1.204, 9.888, 16.805]]}, "run_times": ["melt and quench of 2 cells with the learned potential PET-MAD, 64 runs (174 atoms): 2,265 to 5,448 s each on 4 vCPUs (AMD EPYC, Intel Xeon).", "r²SCAN relaxation, 127 runs (174 atoms): 117 to 1,138 s each on 16 vCPUs (AMD EPYC, Intel Xeon).", "HSE06 single point, 4 runs (174 atoms): 547 to 857 s each on 16 vCPUs (AMD EPYC)."]}